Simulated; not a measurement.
{"formula": "Ga3AlAs4", "space_group": "P-43m", "property": "vacancy", "of": {"defect": "Al vacancy", "charge": 0}, "method": {"name": "r²SCAN supercell, relaxed in a fixed cell", "program": "dft", "known_error": "In 25 pure metals the vacancy's energy was 0.3 eV from the measured one on average and up to 1.1 eV off, and five vacancies other than O's in compounds with a gap were 0.2 to 1.1 eV too low; no alloy or metallic compound was checked, and of magnetic compounds only two oxides, whose O vacancies were 0.3 and 0.9 eV too high."}, "notes": ["It is in a supercell of 64 atoms that repeats every 11.3 Å.", "In the compound the chemical potential of Al is at most its element's, and wherever it is lower, the vacancy costs less by as much.", "This functional tends to spread holes that may really be localised, with a distortion and a deep level, and no starting structure was made to localise a single one.", "Only the neutral defect was calculated, though in a crystal with a gap a charged one may cost less.", "The remaining notes are on the crystal's structure and ground state.", "The gap in r²SCAN is typically 20 to 30% too narrow, by our tests."], "caution": "Some of these results are doubtful; see the notes after them.", "structure": {"cell": {"a": 5.671}, "sites": [["Ga", "3c", 0, 0.5, 0.5], ["Al", "1a", 0, 0, 0], ["As", "4e", 0.2498, 0.2498, 0.2498]], "relaxed_in": "r²SCAN", "starting_structure": "an ordered model of a disordered alloy, made by putting other elements into a structure from the Materials Project or the Crystallography Open Database and relaxing it with the learned potential PET-OMat"}, "values": {"formation_energy_with_its_atom_put_in_its_element_eV": 4.26, "the_same_with_no_atom_moved_eV": 4.53, "element_as": "fcc Al (space group Fm-3m)", "change_of_net_moment_muB": 1.0}, "ground_state": {"method": "r²SCAN", "program": "dft", "energy_above_hull_meV_per_atom": 3, "magnetic_order": "none"}, "notes_on_the_results": {"notes": ["The energy with no atom moved is rough, since it adds the gain by relaxing as found on the relaxation's coarser k-points.", "Relaxing moves the nearest atoms: 4 As by 0.21 Å inwards.", "The crystal's gap in r²SCAN is 1.30 eV, and the vacancy leaves 3.0 holes in the valence band or near it. Electrons or holes crowd the band of so small a cell, and an estimate of that, 0.03 eV, has been taken off the energy.", "The final run's finer k-points raised the vacancy's energy by 0.32 eV, which is included. A learned potential (PET-OMat) gave DFT its first guess, and found no other low minimum by pushing the atoms around this vacancy. A further starting structure for DFT had a new bond between two of the vacancy's anions. That gave no clearly lower form."]}, "run_times": {"this_property": ["The learned potential PET-OMat, relaxations of a supercell with a vacancy (63 atoms, 1 defect position): 21 s on 16 vCPUs (Intel Xeon).", "r²SCAN relaxation in a fixed cell, 5 runs (4 k-points): from 14 s (63 atoms, 5 steps) to 68 s (63 atoms, spin-polarised, 3 steps) on 16 vCPUs, summing to 2.9 min.", "r²SCAN single point, 5 runs: from 6 s (8 atoms, 32 k-points) to 68 s (63 atoms, 4 k-points, spin-polarised) on 4 vCPUs (AMD EPYC), summing to 3.2 min.", "r²SCAN single point, 3 runs (63 atoms, spin-polarised): from 32 s (4 k-points) to 55 s (3×3×3 k-mesh) on 16 vCPUs (AMD EPYC), summing to 2.1 min.", "Together these used 98 vCPU-minutes.", "Its runs, timed or not, include those on the perfect crystal, but not any shared ones behind its element's energy."]}}